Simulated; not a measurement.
{"formula": "C15H7BBr4F2N2", "space_group": "C2/c", "property": "refractive index and optical absorption", "method": {"name": "r²SCAN+rVV10 by independent particles, moved to HSE06's gap, without excitons, local fields, phonons or spin–orbit coupling", "program": "dft", "known_error": "In our tests on three crystals of molecules or rare-gas atoms the refractive index was 6 to 9% too high, partly because their relaxed cells are denser than the measured ones."}, "notes": ["Local fields, which are strong in a molecule or a molecular ion, would lower the index most along its bonds, and can halve the birefringence.", "The onsets rest on HSE06's gap, which is too narrow in such crystals, and leave out excitons, which lower a real edge and so take back much of that error, or reverse it. In our two tests, that gap lay 0.3 and 0.4 eV above the measured edge of absorption.", "Coordinates of k are in the reciprocal axes of the conventional cell."], "caution": "The crystal's structure or ground state is in some doubt; see the notes after the results.", "values": {"refractive_index_at_long_wavelengths": 2.02, "electronic_permittivity": 4.08, "refractive_index_at_589_nm": 2.59, "refractive_index_at_589_nm_by_polarisation": {"at 8° from c": 1.64, "along b": 2.35, "nearly perpendicular to the bc plane": 3.46}, "birefringence_at_long_wavelengths": 0.684, "birefringence_at_589_nm": 1.823, "abbe_number": null, "onset_of_direct_absorption_at_1_per_μm_eV": 2.22, "onset_above_band_gap_eV": 0.0, "onset_of_direct_absorption_at_10_per_μm_eV": 2.31, "direct_absorption_at_589_nm_per_μm": 0, "efficiency_of_an_ideal_solar_cell_0.5_μm_thick_by_direct_absorption_percent": 14.2}, "structure": {"cell": {"a": 18.638, "b": 11.18, "c": 7.875, "beta": 100.54}, "sites": [["C", "4e", 0, 0.0476, 0.25], ["C", "4e", 0, 0.6663, 0.25], ["C", "4e", 0, 0.797, 0.25], ["C", "8f", 0.0552, 0.015, 0.6918], ["C", "8f", 0.0555, 0.139, 0.6911], ["C", "8f", 0.0655, 0.3973, 0.8017], ["C", "8f", 0.1353, 0.3567, 0.8801], ["C", "8f", 0.1358, 0.4432, 0.3541], ["C", "8f", 0.1791, 0.4572, 0.9129], ["H", "4e", 0, 0.1442, 0.25], ["H", "8f", 0.0974, 0.0334, 0.1421], ["H", "8f", 0.0967, 0.1871, 0.6379], ["H", "8f", 0.1509, 0.2657, 0.9131], ["B", "4e", 0, 0.3949, 0.25], ["N", "8f", 0.0674, 0.4788, 0.2896], ["Br", "8f", 0.1655, 0.2851, 0.3571], ["Br", "8f", 0.2236, 0.036, 0.9751], ["F", "8f", 0.0032, 0.3242, 0.1074]], "relaxed_in": "r²SCAN+rVV10", "starting_structure": "a measured one from the Crystallography Open Database"}, "ground_state": {"method": "r²SCAN+rVV10", "program": "dft", "energy_above_hull_meV_per_atom": 290, "magnetic_order": "none"}, "notes_on_the_results": {"notes": ["Every transition is moved up by 0.51 eV, which makes the least direct gap 2.22 eV, as in HSE06. That is also its band gap.", "The transition across r²SCAN+rVV10's least direct gap, at a point near k = (0, 0.58, 0), is weak: its Kane energy 2|p|²/m is 0.11 eV, as a mean over polarisations. The first transition at that point whose mean Kane energy is 1 eV or more lies 0.70 eV higher. But absorption is strong just above that gap, so the transition across the least direct gap doesn't describe the edge.", "Some polarisation reaches 1 per μm at 2.22 eV, and each has done so by 2.92 eV. But they don't all reach it at once until 3.34 eV.", "Up to 9 eV, the mean ε₂, smoothed by 0.1 eV, has peaks of 8.1 at 2.4 eV, 3.9 at 3.0 eV, 3.7 at 5.7 eV and 2.7 at 6.5 eV.", "The mean index doesn't rise from 656 nm to 486, where it is 2.33 and 0.59, so it has no Abbe number.", "Sunlight (AM1.5G) offers 10.4 mA/cm² above the band gap of 2.22 eV, of which a film 500 nm thick on a mirror, with no reflection at its front, absorbs 8.1. With only the radiative loss of a perfect absorber with that gap, a film's efficiency would be 14.2%.", "The remaining notes are on the crystal's structure and ground state.", "Its volume ends 6% smaller than in the measured structure from which it began. The calculation leaves out thermal and zero-point expansion.", "In our tests on crystals of molecules, so narrow a gap in r²SCAN+rVV10 was typically 25 to 40% narrower than HSE06's, which may itself be too narrow."]}, "run_times": {"this_property": ["HSE06 single point with band energies (62 atoms, 12 k-points, bands at 5 k-points): 2.1 min on 32 vCPUs (Intel Xeon).", "r²SCAN+rVV10 single point with independent-particle optics (62 atoms, 24 k-points, 12-point k-mesh for the optics, 298 bands, k·p interpolation between the k-points): 43 s on 16 vCPUs (AMD EPYC).", "r²SCAN+rVV10 single point with independent-particle optics (62 atoms, 24 k-points, 1 k-point for the optics, 86 empty bands): 26 s on 16 vCPUs (AMD EPYC).", "Together these used 87 vCPU-minutes."]}}